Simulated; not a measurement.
{"formula": "TaNbC2", "space_group": "P4/mmm", "property": "electron–phonon coupling and superconductivity", "method": {"name": "Harmonic phonons and their coupling to the electrons by linear response in r²SCAN, without spin–orbit coupling, and then the isotropic Eliashberg equations, with an assumed μ* of 0.13, the conventional value (arXiv:cond-mat/9604124), which we take at the phonons' root mean square energy", "program": "dft", "known_error": "In our tests on 39 superconductors it gave 0.3 to 5.5 times the measured transition temperature, and typically 1.3 times, on 20 its λ was typically 1.5 times the value inferred from experiment, and a few metals that hardly superconduct, or don't, got transitions of up to 12 K."}, "notes": ["The mesh of phonons stands for a supercell 13 Å wide. The electrons' smearing of 0.4 eV, with which the phonons were calculated, can hide a weak charge-density wave. For the sums over the Fermi surface, the phonons and their coupling were interpolated onto a much denser mesh.", "Spin–orbit coupling is left out, which may matter with Ta.", "Our own script gets the gap at 0 K, which is Δ and not 2Δ, from the isotropic transition by Mitrović's fit, the coherence length from that gap, and the penetration depth from λ and the plasma energy, as means over directions for a crystal without defects."], "caution": "Some of these results are doubtful; see the notes after them.", "values": {"electron_phonon_coupling_lambda": 0.98, "lambda_by_the_element_that_moves": {"Ta": 0.41, "Nb": 0.38, "C": 0.2}, "three_lowest_branches_share_of_lambda_percent": 44, "most_strongly_coupled_share_of_the_zone_that_gives_half_of_lambda_percent": 30, "superconducting_temperature_K": 14, "superconducting_temperature_at_other_mu_star_K": {"0.10": 17, "0.16": 11}, "superconducting_temperature_anisotropic_K": 14, "superconducting_temperature_by_mcmillans_formula_K": 15, "superconducting_temperature_by_allen_and_dynes_formula_K": 16, "superconducting_gap_meV": 2.3, "gap_spread_percent": 28, "london_penetration_depth_nm": 35, "coherence_length_nm": 42, "sommerfeld_coefficient_with_phonon_enhancement_mJ_per_K2_per_mol_of_formula_units": 6.1, "states_of_both_spins_at_fermi_level_per_eV_per_atom": 0.33, "plasma_energy_eV": 7.9, "root_mean_square_fermi_speed_1e6_m_per_s": 0.91, "coupling_weighted_logarithmic_mean_phonon_energy_meV": 23, "coupling_weighted_root_mean_square_phonon_energy_meV": 36, "lambda_times_mean_square_phonon_energy_meV2": 1300, "phonon_energy_below_which_half_of_lambda_lies_meV": 18, "highest_phonon_energy_meV": 83}, "structure": {"cell": {"a": 3.163, "c": 4.468}, "sites": [["Ta", "1a", 0, 0, 0], ["Nb", "1d", 0.5, 0.5, 0.5], ["C", "1b", 0, 0, 0.5], ["C", "1c", 0.5, 0.5, 0]], "relaxed_in": "r²SCAN", "starting_structure": "a calculated one from the Open Quantum Materials Database"}, "ground_state": {"method": "r²SCAN", "program": "dft", "energy_above_hull_meV_per_atom": 23, "magnetic_order": "none"}, "notes_on_the_results": {"notes": ["The anisotropic transition temperature is from equations that let the gap vary over the Fermi surface, and follow the density of states away from the Fermi level. At a quarter of that temperature, the middle 90% of the states at the Fermi level have gaps of 1.96 to 2.61 meV, a spread of 28% of their mean.", "With an eighth of the points on the mesh for the Fermi surface, λ comes out 2% lower, and the transition 0.4 K lower. The full mesh's density of states is within 3% of the converged one. The phonons' own mesh wasn't refined.", "The remaining notes are on the crystal's structure and ground state.", "The crystal lies 23 meV per atom above another structure of this formula, one from our own calculations in space group P6_3/mmc."]}, "run_times": {"this_property": ["r²SCAN single point (4 atoms, 245 k-points): 5 s on 4 vCPUs (Intel Xeon).", "r²SCAN relaxation (4 atoms, 810 k-points, 4 steps): 10 s on 4 vCPUs (Intel Xeon).", "r²SCAN relaxation (4 atoms, 4,500 k-points, 5 steps): 11 s on 16 vCPUs (Intel Xeon).", "r²SCAN DFPT electron–phonon coupling with its ground state, Boltzmann resistivity and Eliashberg equations (4 atoms, 864 k-points, 32-point q-mesh, 16,384-point fine k- and q-mesh): 16 min on 16 vCPUs (Intel Xeon).", "Together these used 4.4 vCPU-hours."]}}